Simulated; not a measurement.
{"formula": "V2FeB2", "space_group": "Immm", "property": "electric field gradients and quadrupole couplings", "method": {"name": "r²SCAN", "program": "dft", "known_error": "In our tests on 74 crystals, none a known magnet or with a U, 83 quadrupole couplings lay typically 10% from the measured ones, but small ones can be far off, and in four salts with nearly degenerate d orbitals Fe's Mössbauer splittings were mostly 1.6 to 3 times too large."}, "notes": ["The gradients are for atoms at rest. Vzz is the tensor's principal value of largest size. A coupling is the size of eQVzz/h, for the isotope's tabulated quadrupole moment Q (Stone, IAEA, INDC(NDS)-0833, 2021).", "The gradients are those of the magnetic state, whose order, uneven filling of the orbitals or slight distortion can give a site a gradient or an asymmetry that the structure's symmetry forbids. Where it makes a site's atoms differ, the largest is given. An NQR line leaves out the hyperfine field of that order, which would split it.", "The remaining notes are on the crystal's structure and ground state.", "r²SCAN puts the magnetic metals Cr, Fe and Co too low in energy beside many of their compounds, so one that has been made can seem unstable, most of all where that element is among its competing phases.", "r²SCAN can give a metal moments that are too large, or that the real one lacks, and can choose the wrong order."], "caution": "Some of these results are doubtful; see the notes after them.", "structure": {"cell": {"a": 3.047, "b": 4.547, "c": 6.788}, "sites": [["V", "4i", 0, 0, 0.2909], ["Fe", "2b", 0, 0.5, 0.5], ["B", "4g", 0, 0.3099, 0]], "relaxed_in": "r²SCAN", "starting_structure": "a guess, made by putting other elements into a known structure and scaling its cell"}, "values": {"sites": {"V": {"Vzz_1e21_V_per_m2": 1.34, "asymmetry": 0.43, "isotope": "51V", "quadrupole_coupling_size_MHz": 1.68, "highest_NQR_line_MHz": 0.354}, "Fe": {"Vzz_1e21_V_per_m2": 2.54, "asymmetry": 0.46}, "B": {"Vzz_1e21_V_per_m2": 0.12, "asymmetry": 0.82, "Vzz_axis": "along c", "isotope": "11B", "quadrupole_coupling_size_MHz": 0.117, "highest_NQR_line_MHz": 0.065}}}, "ground_state": {"method": "r²SCAN", "program": "dft", "energy_above_hull_meV_per_atom": 126, "magnetic_order": "ferromagnetic"}, "notes_on_the_results": {"notes": ["By Löwdin's projections, B's p orbital along the axis of Vzz holds 0.99 electrons, and the two across it 0.93 each on average. These counts move charge from anions to cations, so they compare only between sites with like neighbours, and to about 0.03 electron. In our tests an imbalance of under 0.2 electron followed the gradient poorly.", "At V and Fe, a coarser mesh of k-points may change the gradient by up to a quarter, or by 0.04 × 10²¹ V/m² where it is small.", "Where the asymmetry is near 1, Vzz's sign and axis say little.", "The remaining notes are on the crystal's structure and ground state.", "Another structure of this formula, one from Alexandria in space group P4/mbm, lies 75 meV per atom below the crystal."]}, "run_times": {"this_property": ["r²SCAN single point with electric field gradients, 2 runs (5 atoms, spin-polarised): 24 s (4,608 k-points) and 54 s (9,000 k-points) on 16 vCPUs (AMD EPYC).", "r²SCAN single point (5 atoms, 2,048 k-points, spin-polarised): 48 s on 4 vCPUs (AMD EPYC).", "Together these used 24 vCPU-minutes."]}}